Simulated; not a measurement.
{"formula": "Y2Fe6Ge3", "space_group": "P-62m", "property": "orbital make-up of the electronic states", "method": {"name": "r²SCAN, with Löwdin's projections of the states", "program": "our DFT code", "known_error": "In our tests on 61 crystals, our DFT code and VASP agreed within 0.05 eV on a centre and 1 point on a share nine times in ten, but another choice of orbitals often changes a share by 10 to 60% of itself, and typically moves a centre by 0.1 eV, or by 0.3 for an early metal's d and 0.7 for a metal's p."}, "notes": ["Our DFT code projects the states on free atoms' orbitals, made orthogonal by Löwdin's method, and our own script averages over energy, so counts and shares are approximate.", "A shell's centre is the mean energy of the middle 80% of its filled states, over all its element's atoms, and its marks are the means around their 10% and 90% points. Its count includes its share of the bonds, so a formally empty shell has one too.", "Energies are from the Fermi level, and states are counted down to −12 eV, or −17 for Y 4d, Ge 4s and Ge 4p. A shell may have gaps between its marks, so its centre is a mean and needn't be a level. Weight in a distant band can pull a mark far out, and the centre too.", "Densities of states are of both spins, and are converged to about 5%, except beside narrow peaks and in dips. Those at the Fermi level are averaged over about 0.1 eV, so beside a steep edge they take in its tail.", "The rest of the states lies in shells that aren't named, such as most elements' outer s, or in no orbital, as between the atoms. Most metals' empty p shells aren't projected on, so their neighbours' counts and shares take in part of that weight.", "The d shell of Y is wide enough to take in part of the neighbours' states, so its weight in the filled states and at the Fermi level can be too high.", "The remaining notes are on the crystal's structure and ground state.", "r²SCAN puts the magnetic metals Cr, Fe and Co too low in energy beside many of their compounds, so one that has been made can seem unstable, most of all where that element is among its competing phases.", "r²SCAN can give a metal moments that are too large, or that the real one lacks, and can choose the wrong order."], "caution": "The crystal's structure or ground state is in some doubt; see the notes after the results.", "values": {"filled_shells": {"Y 4d": {"electrons_per_atom": 2.3, "centre_eV": -2.51, "lower_mark_eV": -7.5, "upper_mark_eV": -0.4}, "Fe 3d": {"electrons_per_atom": 6.7, "centre_eV": -2.55, "lower_mark_eV": -4.4, "upper_mark_eV": -0.8}, "Ge 4s": {"electrons_per_atom": 1.4, "centre_eV": -9.11, "lower_mark_eV": -10.1, "upper_mark_eV": -4.9}, "Ge 4p": {"electrons_per_atom": 3.3, "centre_eV": -3.05, "lower_mark_eV": -5.2, "upper_mark_eV": -0.8}}, "states_at_the_fermi_level_per_eV_per_atom": 0.55, "mean_states_per_eV_per_atom_in_ranges_from_the_fermi_level": {"−1.5 to 0 eV": 0.93, "−0.3 to 0 eV": 0.63, "0 to 0.3 eV": 0.46, "0 to 1.5 eV": 0.61}, "shares_at_the_fermi_level_percent": {"Fe 3d": 59, "Y 4d": 18, "Ge 4p": 15, "Ge 4s": 1, "the rest": 8}, "states_at_the_fermi_level_per_eV_per_atom_of_its_element": {"Y 4d": 0.55, "Fe 3d": 0.59, "Ge 4s": 0.014, "Ge 4p": 0.29}}, "structure": {"cell": {"a": 7.138, "c": 4.03}, "sites": [["Y", "2c", "1/3", "2/3", 0], ["Fe", "3f", 0.1898, 0, 0], ["Fe", "3g", 0.7597, 0, 0.5], ["Ge", "3g", 0.3997, 0, 0.5]], "relaxed_in": "r²SCAN", "starting_structure": "a calculated one from the Alexandria database"}, "ground_state": {"method": "r²SCAN", "program": "our DFT code", "energy_above_hull_meV_per_atom": 111, "magnetic_order": "antiferromagnetic"}, "notes_on_the_results": {"notes": ["Within 1.5 eV of the Fermi level the density of states, per eV and atom and averaged over about 0.1 eV, is highest (1.39) at −1.05 eV. Within 1.5 eV of the Fermi level it is lowest (0.41) at +0.25 eV.", "The remaining notes are on the crystal's structure and ground state.", "In its magnetic order, a distortion strains the crystal by up to 0.5% and shifts atoms by up to 0.08 Å, which is averaged out in the structure that is given."]}, "run_times": {"this_property": ["Our DFT code, r²SCAN single point with density of states (22 atoms, 135 k-points, 960-point k-mesh for the density of states, spin-polarised): 6.2 min on 16 vCPUs (Intel Xeon)."]}}